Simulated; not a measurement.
{"formula": "Tl2CuZnF6", "space_group": "I4/mmm", "property": "refractive index and optical absorption", "method": {"name": "r²SCAN by independent particles, moved to HSE06's gap, without excitons, local fields, phonons or spin–orbit coupling", "program": "dft", "known_error": "We have no test on magnets, and in our tests on 54 other crystals with direct gaps over 1.2 eV, it missed the refractive index measured below the gap by 3% on average."}, "notes": ["The onsets share the error of HSE06's gap. In our tests on 44 magnetic insulators of 3d metals, HSE06 missed the measured gap, mostly an edge of absorption, by 0.7 eV on average, and was usually too wide.", "The remaining notes are on the crystal's structure and ground state.", "r²SCAN can choose the wrong magnetic order, or give one to a crystal that really has none."], "caution": "Some of these results are doubtful; see the notes after them.", "structure": {"cell": {"a": 5.694, "c": 8.841}, "sites": [["Tl", "4d", 0, 0.5, 0.25], ["Cu", "2a", 0, 0, 0], ["Zn", "2b", 0, 0, 0.5], ["F", "4e", 0, 0, 0.2797], ["F", "8h", 0.2383, 0.2383, 0]], "relaxed_in": "r²SCAN", "starting_structure": "a calculated one from the Alexandria database"}, "values": {"refractive_index_at_long_wavelengths": 1.79, "electronic_permittivity": 3.19, "refractive_index_at_589_nm": 1.82, "refractive_index_at_589_nm_by_polarisation": {"across c": 1.84, "along c": 1.77}, "birefringence_at_long_wavelengths": 0.063, "birefringence_at_589_nm": 0.075, "abbe_number": 33, "onset_of_direct_absorption_at_1_per_μm_eV": 3.63, "onset_above_band_gap_eV": 0.0, "onset_of_direct_absorption_at_10_per_μm_eV": 4.7, "direct_absorption_at_589_nm_per_μm": 0, "efficiency_of_an_ideal_solar_cell_0.5_μm_thick_by_direct_absorption_percent": 0.7}, "ground_state": {"method": "r²SCAN", "program": "dft", "energy_above_hull_meV_per_atom": 8, "magnetic_order": "antiferromagnetic"}, "notes_on_the_results": {"notes": ["Every transition is moved up by 1.90 eV, which makes the least direct gap 3.63 eV, as in HSE06. That is also its band gap.", "The transition across r²SCAN's least direct gap is forbidden or nearly so: its Kane energy 2|p|²/m is under 0.01 eV. The first transition at that point whose mean Kane energy is 1 eV or more lies 2.82 eV higher.", "Some polarisation reaches 1 per μm at 3.63 eV, and at 3.82 eV all of them do, a spread of 0.19 eV. By axis, it is first reached at 3.63 eV across c and 3.68 eV along c.", "Up to 11 eV, the mean ε₂, smoothed by 0.1 eV, has 6 peaks, of which the lowest in energy and the most prominent are 0.38 at 3.9 eV, 3.8 at 8.0 eV, 3.8 at 9.1 eV and 4.8 at 10.0 eV.", "The shift exceeds the gap that it corrects, so the strength of the absorption near the edge is uncertain. Where that absorption is strong, the index is uncertain too, even at long wavelengths. In a magnet one shift for all transitions is crude, and those within an ion's own shell, which colour many such crystals, are missing. If p, d or f levels of Tl form a band edge, spin–orbit coupling mixes them, which can brighten a weak or forbidden transition, though not one that parity forbids, and can shrink the spread between polarisations.", "The order of its spins splits polarisations that the given structure makes alike, so the spread of the onsets is unsure, and the birefringence may owe something to that order.", "The remaining notes are on the crystal's structure and ground state.", "Without a U, the gap in r²SCAN of a compound with moments on an open d shell can be several times too narrow."]}, "run_times": {"this_property": ["HSE06 single point (20 atoms, 32 k-points, spin-polarised): 49 s on 16 vCPUs (Intel Xeon).", "r²SCAN single point with independent-particle optics (20 atoms, 216 k-points, 161 bands, k·p interpolation between the k-points, spin-polarised): 1.8 min on 16 vCPUs (Intel Xeon).", "r²SCAN single point with independent-particle optics (20 atoms, 216 k-points, 1 k-point for the optics, 29 empty bands, spin-polarised): 43 s on 16 vCPUs (Intel Xeon).", "Together these used 53 vCPU-minutes."]}}